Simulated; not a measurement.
{"formula": "PbInSe2Br", "space_group": "P2_1/m", "property": "electric field gradients and quadrupole couplings", "method": {"name": "r²SCAN+rVV10", "program": "dft", "known_error": "In our tests on 74 crystals, 83 quadrupole couplings of various elements lay typically 10% from the measured ones, and within 25% four times in five, though small ones can be far off."}, "notes": ["The gradients are for atoms at rest. Vzz is the tensor's principal value of largest size. A coupling is the size of eQVzz/h, for the isotope's tabulated quadrupole moment Q (Stone, IAEA, INDC(NDS)-0833, 2021). A site's number counts its element's sites in the structure's order.", "Spin–orbit coupling is left out, which can move the gradients at and beside Pb and In. In our tests it moved some heavy elements' by next to nothing, and Bi's in Bi₂Se₃ by over half.", "We haven't compared a gradient at Pb with measurement, so the known error doesn't cover it."], "caution": "Some of these results are doubtful; see the notes after them.", "structure": {"cell": {"a": 6.434, "b": 5.83, "c": 8.206, "beta": 97.36}, "sites": [["Pb", "2e", 0.255, 0.25, 0.4092], ["In", "2e", 0.0782, 0.25, 0.8526], ["Se", "2e", 0.8726, 0.25, 0.5606], ["Se", "2e", 0.933, 0.25, 0.1288], ["Br", "2e", 0.4661, 0.25, 0.8057]], "relaxed_in": "r²SCAN+rVV10", "starting_structure": "a calculated one from the Alexandria database"}, "values": {"sites": {"Pb": {"Vzz_1e21_V_per_m2": -15.5, "asymmetry": 0.42}, "In": {"Vzz_1e21_V_per_m2": -13.7, "asymmetry": 0.85, "isotope": "115In", "quadrupole_coupling_size_MHz": 256, "highest_NQR_line_MHz": 40.0}, "Se1": {"Vzz_1e21_V_per_m2": 12.1, "asymmetry": 0.52}, "Se2": {"Vzz_1e21_V_per_m2": 16.2, "asymmetry": 0.51}, "Br": {"Vzz_1e21_V_per_m2": 28.4, "asymmetry": 0.23, "Vzz_axis": "towards a neighbouring In", "isotope": "79Br", "quadrupole_coupling_size_MHz": 212, "highest_NQR_line_MHz": 107}}}, "ground_state": {"method": "r²SCAN+rVV10", "program": "dft", "energy_above_hull_meV_per_atom": 72, "magnetic_order": "none"}, "notes_on_the_results": {"notes": ["By Löwdin's projections, Br's p orbital along the axis of Vzz holds 1.61 electrons, and the two across it 1.88 each on average. These counts move charge from anions to cations, so they compare only between sites with like neighbours, and to about 0.03 electron. In our tests such counts followed large changes of a gradient, but not always those of about 10%.", "Where the asymmetry is near 1, Vzz's sign and axis say little.", "The remaining notes are on the crystal's structure and ground state.", "Spin–orbit coupling narrows the gap in r²SCAN+rVV10 little, if at all. In our tests on such compounds of Pb, Bi or Po, that gap was typically 20 to 30% narrower than HSE06's, which may itself be too wide."]}, "run_times": {"this_property": ["r²SCAN+rVV10 single point with electric field gradients (10 atoms, 150 k-points): 9 s on 16 vCPUs (AMD EPYC).", "r²SCAN+rVV10 single point (10 atoms, 150 k-points): 13 s on 16 vCPUs (Intel Xeon).", "Together these used 5.9 vCPU-minutes."]}}